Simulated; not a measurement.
{"material": "amorphous SiO₂/largely crystalline HfO₂ with an oxide layer of 75% Be and 25% Ge", "family": "dipole layers between amorphous silica and largely crystalline hafnia", "design": {"dopant": "Be", "codopant": "Ge", "share": 25}, "added_cations_1e14_per_cm2": {"Be": 5.44, "Ge": 1.81}, "method": "Learned potentials made this structure. NEP89 quenched the two films, and PET-MAD relaxed them, and then, with every mass set to 25 u, melted the middle of the stack at 5000 K, held it at 3200 K for 4.5 ps, cooled it to 1400 K in 9 ps and then to 100 K, and relaxed it. r²SCAN at 500 eV (PAW, Γ point, dipole correction) then relaxed it for up to 12 steps, towards 0.12 eV/Å. Atoms tagged 0 stayed where the potentials put them, and those tagged 2 moved as one body. The undoped stacks' and crystalline oxides' values were calculated beforehand in the DFT code, with the same PAW files. A threshold shift is the vacuum step of a blank, which is the same stack with a layer of HfO₂, less this stack's.", "check_against_measurements": "This method missed its check: for six elements, differences between mean shifts were 0.32 V off, where 0.25 was allowed and predicting no change gives 0.44. That supports a large change's direction, and not its size. The other quantities are unchecked. No measured shift was compared for Be. No measured shift was compared for Ge.", "limits": "There is no silicon channel, gate metal or fixed charge, and the layer was put at the interface by hand. The potentials have no explicit long-range electrostatics. PET-MAD's energies favour large dipoles more than r²SCAN's do, so it probably exaggerates differences between layers. The slab's free faces can set its gap. The melt's height is fixed by an assumed volume for each oxide, which the added thickness mostly repeats.", "note": "This is one small glass. Its step scatters from glass to glass by 0.6 to 1.2 V, depending on the layer, so only the mean of many is a prediction. A state's shares are as the DFT code divides it among the atoms, and another division would give other shares.", "zero_of_the_shifts": "The blank only adds HfO₂ to HfO₂, which should shift nothing, yet its vacuum step lies 0.26 ± 0.05 V from that of the stack with no layer, for an unknown cause. So the zero of these shifts is unsure by about that much, and those from the blank were mostly more negative than the measured ones.", "threshold_shift_of_all_cells_V": {"mean": 0.095, "standard_error": 0.079, "cells": 124, "mean_from_the_stack_with_no_layer": 0.355}, "r2SCAN": {"vacuum_step_hafnia_less_silica_eV": -2.385, "slab_gap_eV": 4.083, "highest_filled_state_shares": {"Si": 0.0, "O": 0.94, "Hf": 0.04, "Ge": 0.01, "Be": 0.01}, "lowest_empty_state_shares": {"Si": 0.0, "O": 0.39, "Hf": 0.61, "Ge": 0.0, "Be": 0.0}, "threshold_shift_V": 0.966, "largest_force_left_eV_per_angstrom": 0.048, "dopants": {"Be": {"effective_coordination_number": 3.06, "oxygen_bond_angstrom": 1.557, "share_of_its_oxygens_on_Si": 0.29, "share_of_its_oxygens_on_Hf": 0.82}, "Ge": {"effective_coordination_number": 3.88, "oxygen_bond_angstrom": 1.754, "share_of_its_oxygens_on_Si": 0.0, "share_of_its_oxygens_on_Hf": 0.88}}, "Si_O_Si_bridges": 42, "oxygens_on_one_Si": 13, "O_O_bonds": 0}, "structure_from_the_learned_potentials": {"cell_angstrom": [10.5, 10.5, 28.0], "elements": "Si O O Si Si Si Si O O Si Si O Si O O O O O O Si O O Si O O O O Si O Si O Si O O O O O O Si O O O Si O Si O Si Si O Si O Si Si O O Si O O O O O O O Si O Si O O O O O O O O O Hf Hf Hf O O O Hf O Hf O Hf O Hf Hf Hf O O O Hf O O Hf Hf O O Hf Hf O O O Hf O O Hf O O Hf O O O O O Hf Hf O O Hf O O Hf O O Hf Hf O O O O O O O O O O O Hf O O O O O O O Ge O Ge O Be Be O Be Be O O O Be Be", "tags": "000110000011010101110110011001011111011101001111100011011110010010101010121212222212222122112112112121211122111211212122112212222111211211211122111111111111111111", "positions_angstrom": [[0.76, 0.581, 5.883], [4.452, 4.374, 8.049], [8.65, 3.185, 6.772], [3.743, 3.475, 12.156], [9.96, 5.053, 10.38], [4.683, 7.5, 6.582], [5.706, 1.906, 5.975], [0.191, 9.733, 6.59], [2.17, 0.05, 5.23], [8.631, 1.666, 6.183], [6.205, 6.965, 10.591], [4.635, 6.936, 10.266], [9.533, 9.768, 7.732], [7.982, 2.136, 12.814], [4.379, 6.017, 5.97], [0.675, 4.349, 11.217], [1.183, 1.844, 6.808], [1.834, 0.279, 10.699], [8.763, 4.988, 11.462], [9.328, 1.154, 12.737], [5.341, 3.475, 5.711], [5.602, 9.898, 9.045], [7.839, 5.593, 12.63], [3.704, 10.429, 7.485], [3.813, 7.754, 7.938], [1.379, 10.332, 15.163], [10.379, 6.615, 10.117], [9.352, 4.511, 7.376], [2.787, 3.875, 6.072], [3.658, 6.808, 18.973], [4.206, 8.718, 5.592], [1.209, 5.034, 12.616], [10.312, 9.949, 9.126], [4.059, 6.664, 17.289], [6.209, 9.42, 14.738], [6.914, 0.535, 10.897], [7.197, 1.58, 5.433], [6.503, 8.463, 11.182], [3.264, 4.283, 9.166], [4.415, 3.577, 17.544], [8.646, 0.603, 7.425], [3.894, 3.944, 10.609], [1.56, 3.396, 7.02], [2.054, 3.38, 8.565], [3.328, 7.167, 9.356], [2.515, 5.278, 15.78], [0.912, 7.525, 10.998], [3.322, 0.754, 11.032], [2.195, 8.035, 10.112], [7.62, 7.162, 7.731], [9.89, 1.242, 5.19], [4.726, 0.668, 8.516], [5.885, 9.863, 10.636], [3.276, 1.916, 12.149], [8.622, 8.436, 7.728], [0.297, 10.29, 10.616], [7.116, 6.773, 9.249], [3.952, 1.434, 9.68], [6.461, 5.897, 11.783], [9.582, 4.357, 8.972], [0.354, 4.46, 6.74], [0.193, 8.898, 11.466], [4.675, 0.869, 5.256], [4.265, 4.461, 6.424], [9.833, 0.934, 11.217], [3.661, 10.243, 5.86], [2.586, 5.748, 9.2], [8.454, 5.859, 7.147], [1.354, 6.635, 12.282], [5.608, 1.663, 7.592], [8.687, 10.238, 13.224], [6.298, 7.531, 6.844], [2.34, 8.073, 15.748], [6.585, 1.645, 22.808], [7.742, 8.743, 19.32], [5.147, 1.644, 21.282], [2.903, 3.615, 18.814], [10.403, 5.139, 21.278], [6.26, 10.393, 20.995], [9.03, 5.138, 22.746], [3.734, 6.899, 20.803], [10.397, 1.643, 21.279], [9.264, 8.494, 15.585], [5.145, 8.645, 21.288], [3.732, 10.397, 20.8], [7.733, 10.392, 22.38], [8.992, 3.384, 20.795], [3.512, 10.196, 18.638], [7.735, 6.892, 22.38], [7.736, 3.389, 22.378], [2.396, 5.61, 19.025], [4.26, 10.095, 16.641], [3.774, 8.649, 22.76], [5.697, 5.311, 17.355], [8.275, 7.015, 13.236], [8.986, 6.894, 20.796], [6.415, 2.763, 14.15], [8.012, 8.716, 14.168], [1.333, 8.644, 22.807], [9.2, 4.13, 16.5], [2.483, 6.894, 22.385], [9.001, 3.563, 18.558], [6.268, 3.392, 20.987], [10.16, 1.703, 19.118], [5.829, 1.032, 13.26], [0.942, 1.439, 17.518], [1.019, 3.391, 20.987], [6.591, 5.14, 22.808], [0.428, 8.842, 16.531], [2.546, 1.605, 18.809], [7.063, 4.125, 18.395], [2.484, 3.392, 22.381], [5.085, 3.615, 13.049], [10.34, 8.653, 18.819], [1.012, 6.894, 20.994], [5.06, 1.237, 19.015], [1.01, 10.395, 20.994], [8.695, 10.396, 18.646], [2.48, 10.395, 22.384], [9.026, 8.644, 22.75], [4.878, 5.562, 19.23], [6.068, 2.275, 17.662], [3.776, 1.644, 22.756], [3.741, 3.39, 20.799], [0.822, 4.415, 15.824], [6.26, 6.895, 20.997], [1.339, 5.141, 22.807], [10.397, 8.644, 21.28], [5.152, 5.141, 21.283], [10.497, 1.68, 13.633], [7.738, 4.562, 13.921], [9.878, 0.137, 17.038], [8.982, 10.394, 20.793], [6.784, 6.967, 17.197], [6.538, 4.026, 15.917], [6.586, 8.643, 22.81], [1.115, 3.555, 17.852], [4.964, 8.468, 19.057], [1.333, 1.647, 22.809], [7.852, 1.738, 18.375], [0.685, 6.82, 18.763], [1.264, 2.372, 15.708], [3.779, 5.143, 22.752], [9.026, 1.638, 22.753], [0.475, 6.726, 16.856], [0.316, 4.806, 13.938], [3.766, 9.902, 13.861], [10.062, 5.183, 19.206], [3.038, 9.641, 15.353], [2.547, 8.066, 18.875], [6.552, 8.395, 18.153], [6.074, 1.462, 15.835], [5.227, 10.224, 13.77], [6.922, 1.132, 12.219], [2.656, 4.387, 12.9], [8.042, 4.455, 15.501], [5.92, 10.32, 16.059], [6.867, 9.916, 17.288], [1.822, 10.113, 17.613], [4.403, 10.064, 11.345], [0.958, 1.275, 14.659], [2.911, 6.664, 16.2]]}, "structure_after_r2SCAN": {"cell_angstrom": [10.5, 10.5, 28.0], "elements": "Si O O Si Si Si Si O O Si Si O Si O O O O O O Si O O Si O O O O Si O Si O Si O O O O O O Si O O O Si O Si O Si Si O Si O Si Si O O Si O O O O O O O Si O Si O O O O O O O O O Hf Hf Hf O O O Hf O Hf O Hf O Hf Hf Hf O O O Hf O O Hf Hf O O Hf Hf O O O Hf O O Hf O O Hf O O O O O Hf Hf O O Hf O O Hf O O Hf Hf O O O O O O O O O O O Hf O O O O O O O Ge O Ge O Be Be O Be Be O O O Be Be", "tags": "000110000011010101110110011001011111011101001111100011011110010010101010121212222212222122112112112121211122111211212122112212222111211211211122111111111111111111", "positions_angstrom": [[0.76, 0.581, 5.883], [4.452, 4.374, 8.049], [8.65, 3.185, 6.772], [3.728, 3.557, 12.158], [9.974, 5.126, 10.344], [4.683, 7.5, 6.582], [5.706, 1.906, 5.975], [0.191, 9.733, 6.59], [2.17, 0.05, 5.23], [8.631, 1.666, 6.183], [6.215, 7.039, 10.592], [4.642, 6.987, 10.285], [9.533, 9.768, 7.732], [8.017, 2.348, 12.688], [4.379, 6.017, 5.97], [0.664, 4.407, 11.205], [1.183, 1.844, 6.808], [1.87, 0.303, 10.726], [8.806, 5.178, 11.46], [9.355, 1.36, 12.666], [5.341, 3.475, 5.711], [5.597, 9.91, 9.068], [7.885, 5.77, 12.631], [3.704, 10.429, 7.485], [3.813, 7.754, 7.938], [1.412, 10.676, 15.141], [10.42, 6.672, 10.045], [9.352, 4.511, 7.376], [2.787, 3.875, 6.072], [3.672, 7.214, 18.976], [4.206, 8.718, 5.592], [1.194, 5.12, 12.588], [10.32, 9.989, 9.121], [4.048, 7.031, 17.29], [6.256, 9.707, 14.763], [6.942, 0.612, 10.881], [7.197, 1.58, 5.433], [6.535, 8.533, 11.185], [3.258, 4.299, 9.156], [4.419, 3.969, 17.575], [8.646, 0.603, 7.425], [3.886, 3.998, 10.609], [1.56, 3.396, 7.02], [2.054, 3.38, 8.565], [3.338, 7.189, 9.359], [2.462, 5.657, 15.78], [0.922, 7.594, 10.952], [3.349, 0.811, 11.049], [2.217, 8.09, 10.09], [7.62, 7.162, 7.731], [9.89, 1.242, 5.19], [4.726, 0.668, 8.516], [5.916, 9.935, 10.65], [3.296, 1.991, 12.154], [8.622, 8.436, 7.728], [0.321, 10.355, 10.602], [7.12, 6.804, 9.256], [3.963, 1.457, 9.675], [6.488, 6.006, 11.81], [9.582, 4.357, 8.972], [0.354, 4.46, 6.74], [0.192, 8.957, 11.446], [4.675, 0.869, 5.256], [4.265, 4.461, 6.424], [9.908, 1.053, 11.179], [3.661, 10.243, 5.86], [2.594, 5.77, 9.205], [8.454, 5.859, 7.147], [1.363, 6.708, 12.239], [5.608, 1.663, 7.592], [8.69, 10.455, 13.171], [6.298, 7.531, 6.844], [2.351, 8.44, 15.775], [6.585, 2.078, 22.823], [7.732, 9.162, 19.38], [5.147, 2.077, 21.297], [2.896, 4.025, 18.823], [10.402, 5.572, 21.293], [6.259, 10.826, 21.01], [9.03, 5.571, 22.761], [3.733, 7.332, 20.818], [10.397, 2.076, 21.294], [9.277, 8.887, 15.549], [5.144, 9.078, 21.303], [3.731, 10.83, 20.815], [7.732, 10.825, 22.395], [8.991, 3.817, 20.81], [3.516, 10.6, 18.637], [7.735, 7.324, 22.395], [7.736, 3.822, 22.393], [2.403, 6.023, 19.056], [4.285, 10.471, 16.649], [3.774, 9.082, 22.775], [5.701, 5.69, 17.351], [8.275, 7.182, 13.298], [8.985, 7.327, 20.81], [6.462, 2.985, 14.098], [8.02, 8.95, 14.131], [1.333, 9.077, 22.822], [9.19, 4.5, 16.516], [2.482, 7.327, 22.4], [8.998, 3.978, 18.58], [6.268, 3.825, 21.002], [10.166, 2.115, 19.143], [5.891, 1.256, 13.23], [0.945, 1.834, 17.551], [1.019, 3.824, 21.002], [6.591, 5.573, 22.823], [0.436, 9.245, 16.496], [2.557, 2.015, 18.829], [7.059, 4.522, 18.407], [2.484, 3.824, 22.396], [5.064, 3.783, 13.054], [10.347, 9.091, 18.893], [1.011, 7.326, 21.009], [5.084, 1.647, 19.011], [1.009, 10.828, 21.009], [8.706, 10.796, 18.663], [2.48, 10.828, 22.399], [9.026, 9.076, 22.765], [4.904, 5.989, 19.243], [6.082, 2.66, 17.637], [3.775, 2.077, 22.771], [3.74, 3.823, 20.814], [0.796, 4.747, 15.817], [6.26, 7.327, 21.012], [1.338, 5.574, 22.822], [10.396, 9.077, 21.295], [5.151, 5.574, 21.298], [10.482, 1.915, 13.602], [7.79, 4.721, 13.913], [9.895, 0.525, 17.056], [8.982, 10.827, 20.808], [6.782, 7.357, 17.241], [6.521, 4.368, 15.922], [6.586, 9.076, 22.825], [1.119, 3.95, 17.851], [4.975, 8.871, 19.067], [1.333, 2.08, 22.824], [7.863, 2.146, 18.376], [0.69, 7.254, 18.781], [1.215, 2.709, 15.71], [3.779, 5.575, 22.767], [9.025, 2.071, 22.768], [0.462, 7.167, 16.888], [0.29, 4.977, 13.917], [3.81, 10.184, 13.874], [10.077, 5.601, 19.218], [3.071, 9.992, 15.365], [2.565, 8.481, 18.88], [6.57, 8.79, 18.188], [6.124, 1.789, 15.821], [5.274, 10.469, 13.762], [6.949, 1.328, 12.146], [2.615, 4.435, 12.911], [8.018, 4.727, 15.503], [5.975, 10.658, 16.056], [6.9, 10.296, 17.308], [1.839, 10.521, 17.608], [4.457, 10.151, 11.398], [0.945, 1.602, 14.658], [2.891, 7.029, 16.212]]}, "run_times": ["melt and quench of 2 cells with the learned potential PET-MAD, 64 runs (162 atoms): 2,275 to 5,627 s each on 4 vCPUs (AMD EPYC, Intel Xeon).", "r²SCAN relaxation, 128 runs (162 atoms): 109 to 960 s each on 16 vCPUs (AMD EPYC, Intel Xeon).", "HSE06 single point, 4 runs (162 atoms): 334 to 816 s each on 16 vCPUs (AMD EPYC, Intel Xeon)."]}